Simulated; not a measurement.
{"material": "amorphous Hf₀.₇Al₀.₃O₁.₃₅N₀.₃₄ on InP", "family": "amorphous insulators on silicon, germanium and other cubic channels", "design": {"channel": "InP", "host": "Hf", "guest": "Al", "share": 0.3, "nitrogen": 0.2}, "what": "one cell of amorphous Hf₀.₇Al₀.₃O₁.₃₅N₀.₃₄", "formula": "Al12Hf28N14O53", "method": "Quenched from the melt with the learned potential PET-MAD, which also gave the vibrations, and relaxed with its cell in r²SCAN (our DFT code). The gap with vibrations is from one snapshot, so its difference from the gap at rest is noisy. A gap is at Γ. It passes over one filled level for every 20 anions, and up to as many empty ones that are spread over fewer than ten atoms. The optical permittivity is from r²SCAN in VASP.", "check_against_measurements": {"summary": "This method failed its check, against internal photoemission from one group on 12 channels and photoemission from seven groups on silicon. Between channels, a change in the insulator's conduction edge over the channel's valence edge was 0.68 eV off (root mean square), where 0.5 was allowed and predicting no change gives 0.70. A change of insulator was 0.69 eV off for electrons, against 0.64, and 0.87 for holes, against 0.92. Without silica, both were about twice as far off as predicting no change. Against internal photoemission, the conduction edges of insulators other than silica lay 0.5 eV too low on silicon, on average, and 0.5 eV too high on germanium. Barriers for holes were 0.7 eV too high on average, and Al₂O₃'s and HfO₂'s on silicon 0.9 to 2.3 eV too high. Nine of the alloy channels weren't compared, SiGe among them. The channel's gap, which the barrier for electrons subtracts, is unchecked, as are the density, the permittivity and the bonds.", "properties": {}}, "caveats": ["By our own rule, a cell is partly crystallised if its cations' strongest Bragg peak is over half a perfect crystal's. Glassy ones have 0.15 to 0.4 of it, and some lie between.", "The hybrid's gaps of these glasses can miss those of real films by about 2 eV either way. Silica's is 9.9 eV against a measured 8.9 (Afanas'ev and Stesmans, 2000)."], "quench_ps": 13.8, "partly_crystallised": false, "density_g_cm3": 7.737, "optical_permittivity_zz": 4.31, "gap_ev": {"r2scan": 3.629, "hse06": 4.514, "dielectric_dependent_pbe0": 5.114, "dielectric_dependent_pbe0_with_vibrations": 4.97}, "cations": {"Al": {"anions_around": 4.167, "median_bond_angstrom": 1.82}, "Hf": {"anions_around": 6.25, "median_bond_angstrom": 2.117}}, "largest_force_left_ev_angstrom": 0.044, "structure_from_learned_potential": {"lattice_angstrom": [[11.05, 0.0, 0.0], [0.0, 11.05, 0.0], [0.0, 0.0, 11.05]], "sites_fractional": [["O", 0.8716, 0.5919, 0.6646], ["O", 0.3249, 0.8527, 0.8961], ["O", 0.7038, 0.583, 0.4776], ["O", 0.5593, 0.1567, 0.8919], ["N", 0.4774, 0.3593, 0.7339], ["O", 0.3601, 0.902, 0.572], ["Al", 0.2596, 0.7038, 0.2413], ["Hf", 0.4992, 0.8964, 0.2384], ["Hf", 0.6708, 0.9397, 0.0015], ["Al", 0.2463, 0.4214, 0.3499], ["Al", 0.9254, 0.4572, 0.5884], ["Al", 0.1205, 0.1815, 0.4613], ["Hf", 0.5638, 0.2032, 0.3719], ["N", 0.8423, 0.003, 0.3837], ["O", 0.9188, 0.3471, 0.9317], ["O", 0.6959, 0.11, 0.5587], ["Hf", 0.4469, 0.8415, 0.73], ["O", 0.9811, 0.5596, 0.4802], ["O", 0.0912, 0.6703, 0.9939], ["Hf", 0.4556, 0.4636, 0.1318], ["O", 0.3886, 0.202, 0.4543], ["O", 0.0731, 0.5998, 0.7774], ["Hf", 0.9959, 0.8129, 0.0684], ["Al", 0.2027, 0.554, 0.0032], ["O", 0.7413, 0.5816, 0.1361], ["O", 0.8055, 0.0795, 0.0505], ["N", 0.6266, 0.8067, 0.3421], ["O", 0.5642, 0.3311, 0.5081], ["N", 0.5173, 0.0209, 0.3953], ["Hf", 0.1606, 0.442, 0.7635], ["Hf", 0.8448, 0.1923, 0.9062], ["Hf", 0.8396, 0.4391, 0.064], ["O", 0.8467, 0.5724, 0.9373], ["Hf", 0.6583, 0.3608, 0.6585], ["O", 0.7144, 0.3041, 0.0527], ["N", 0.9974, 0.2035, 0.347], ["N", 0.0686, 0.8093, 0.4965], ["O", 0.9865, 0.9505, 0.1955], ["Hf", 0.8848, 0.1026, 0.2191], ["O", 0.5336, 0.5512, 0.2593], ["O", 0.247, 0.744, 0.6652], ["N", 0.5753, 0.0348, 0.1343], ["Hf", 0.3994, 0.2166, 0.8215], ["Hf", 0.3736, 0.344, 0.5651], ["O", 0.2367, 0.1461, 0.8832], ["O", 0.7453, 0.206, 0.3196], ["Hf", 0.5628, 0.204, 0.0703], ["O", 0.0881, 0.7428, 0.2238], ["Al", 0.9498, 0.7065, 0.5602], ["O", 0.6029, 0.8941, 0.6364], ["O", 0.1507, 0.9431, 0.7223], ["Al", 0.9152, 0.6382, 0.8131], ["O", 0.1908, 0.3262, 0.4651], ["O", 0.2504, 0.2678, 0.6971], ["Hf", 0.6792, 0.6778, 0.6268], ["N", 0.5284, 0.5388, 0.9826], ["O", 0.398, 0.2889, 0.0088], ["O", 0.5181, 0.7138, 0.8486], ["O", 0.2992, 0.5032, 0.6602], ["N", 0.5798, 0.79, 0.0746], ["O", 0.2106, 0.3355, 0.216], ["Hf", 0.9604, 0.8645, 0.3591], ["N", 0.3366, 0.8308, 0.1468], ["O", 0.9914, 0.1236, 0.8408], ["O", 0.3697, 0.4767, 0.4385], ["O", 0.8709, 0.7143, 0.3134], ["O", 0.7496, 0.7348, 0.8044], ["Hf", 0.1586, 0.7708, 0.8259], ["Hf", 0.628, 0.0646, 0.7335], ["Hf", 0.6804, 0.6393, 0.3073], ["Hf", 0.6813, 0.932, 0.4645], ["N", 0.3111, 0.5819, 0.1243], ["O", 0.1841, 0.5661, 0.3339], ["Al", 0.3878, 0.0491, 0.5104], ["Hf", 0.2122, 0.2251, 0.049], ["O", 0.2951, 0.6122, 0.8777], ["Al", 0.1947, 0.8905, 0.5731], ["O", 0.2126, 0.0534, 0.5054], ["Al", 0.0479, 0.3079, 0.2291], ["O", 0.7798, 0.9941, 0.8169], ["O", 0.8189, 0.8197, 0.0258], ["O", 0.3416, 0.7415, 0.3745], ["Al", 0.8339, 0.8611, 0.7456], ["Hf", 0.6801, 0.6627, 0.975], ["O", 0.2806, 0.0761, 0.1061], ["Hf", 0.0086, 0.589, 0.3037], ["O", 0.6504, 0.5233, 0.7337], ["N", 0.8179, 0.8138, 0.5783], ["O", 0.0343, 0.2016, 0.1084], ["O", 0.9698, 0.7953, 0.8046], ["O", 0.7312, 0.2304, 0.7634], ["O", 0.0109, 0.1502, 0.5811], ["O", 0.5046, 0.2934, 0.2234], ["Hf", 0.4604, 0.546, 0.7853], ["O", 0.446, 0.0978, 0.6793], ["O", 0.1177, 0.9047, 0.978], ["O", 0.8163, 0.3495, 0.5504], ["Hf", 0.855, 0.1771, 0.4797], ["Hf", 0.415, 0.7176, 0.0128], ["Al", 0.2655, 0.9352, 0.038], ["N", 0.9643, 0.4462, 0.2018], ["N", 0.4856, 0.6715, 0.6287], ["O", 0.025, 0.3791, 0.6782], ["Hf", 0.3387, 0.648, 0.5251], ["O", 0.5542, 0.9383, 0.8539], ["O", 0.1785, 0.4051, 0.9457], ["Hf", 0.1219, 0.1193, 0.7314]]}, "structure_after_r2scan": {"lattice_angstrom": [[11.064, 0.003, -0.466], [0.003, 11.379, -0.391], [-0.466, -0.391, 10.884]], "sites_fractional": [["O", 0.8533, 0.5719, 0.7001], ["O", 0.3114, 0.8458, 0.9162], ["O", 0.7191, 0.5716, 0.4733], ["O", 0.5613, 0.1488, 0.9073], ["N", 0.4822, 0.3602, 0.7452], ["O", 0.3603, 0.918, 0.577], ["Al", 0.2602, 0.7121, 0.2323], ["Hf", 0.5123, 0.9049, 0.2422], ["Hf", 0.6539, 0.9536, 0.0028], ["Al", 0.2459, 0.4036, 0.3442], ["Al", 0.9109, 0.4687, 0.5927], ["Al", 0.1188, 0.1838, 0.443], ["Hf", 0.5553, 0.1871, 0.3674], ["N", 0.8526, 0.9943, 0.3974], ["O", 0.8731, 0.359, 0.9245], ["O", 0.7242, 0.0917, 0.582], ["Hf", 0.4611, 0.8249, 0.7072], ["O", 0.9658, 0.5646, 0.4887], ["O", 0.0853, 0.6469, 0.9484], ["Hf", 0.4709, 0.4663, 0.1198], ["O", 0.383, 0.1899, 0.4329], ["O", 0.0596, 0.6655, 0.7098], ["Hf", 0.9765, 0.795, 0.0509], ["Al", 0.2039, 0.5455, 0.9913], ["O", 0.7362, 0.6067, 0.134], ["O", 0.7846, 0.1308, 0.0603], ["N", 0.6316, 0.8048, 0.3453], ["O", 0.571, 0.3026, 0.527], ["N", 0.5227, 0.014, 0.4077], ["Hf", 0.1904, 0.4322, 0.7515], ["Hf", 0.878, 0.1877, 0.9114], ["Hf", 0.8235, 0.4627, 0.0633], ["O", 0.861, 0.6111, 0.9581], ["Hf", 0.6649, 0.3551, 0.6878], ["O", 0.6712, 0.3691, 0.0855], ["N", 0.9981, 0.1908, 0.3123], ["N", 0.076, 0.7976, 0.4838], ["O", 0.9698, 0.9379, 0.1875], ["Hf", 0.8629, 0.0848, 0.234], ["O", 0.5389, 0.555, 0.2627], ["O", 0.2772, 0.7451, 0.6622], ["N", 0.5934, 0.0469, 0.1595], ["Hf", 0.4101, 0.2232, 0.8256], ["Hf", 0.3836, 0.3277, 0.5591], ["O", 0.2485, 0.144, 0.8642], ["O", 0.7418, 0.1973, 0.3401], ["Hf", 0.5892, 0.2138, 0.0858], ["O", 0.0859, 0.7208, 0.208], ["Al", 0.9731, 0.7134, 0.573], ["O", 0.6058, 0.9018, 0.6331], ["O", 0.1435, 0.9321, 0.7093], ["Al", 0.9503, 0.6308, 0.8282], ["O", 0.1967, 0.319, 0.4585], ["O", 0.2554, 0.2719, 0.6934], ["Hf", 0.6939, 0.656, 0.632], ["N", 0.5248, 0.5589, 0.9825], ["O", 0.4051, 0.2952, 0.0089], ["O", 0.4899, 0.7173, 0.8485], ["O", 0.3108, 0.4943, 0.6397], ["N", 0.5699, 0.8097, 0.0681], ["O", 0.1975, 0.3275, 0.2028], ["Hf", 0.9649, 0.8579, 0.3492], ["N", 0.3396, 0.8351, 0.1643], ["O", 0.9953, 0.1296, 0.7975], ["O", 0.386, 0.4483, 0.4256], ["O", 0.8758, 0.7095, 0.3163], ["O", 0.7116, 0.7552, 0.8066], ["Hf", 0.1529, 0.7932, 0.8197], ["Hf", 0.6269, 0.0627, 0.7389], ["Hf", 0.6893, 0.6425, 0.3116], ["Hf", 0.701, 0.9196, 0.4819], ["N", 0.3119, 0.5858, 0.1223], ["O", 0.1836, 0.544, 0.3633], ["Al", 0.3881, 0.0519, 0.5095], ["Hf", 0.2201, 0.2264, 0.035], ["O", 0.2866, 0.5795, 0.8607], ["Al", 0.2103, 0.8628, 0.5694], ["O", 0.21, 0.068, 0.5126], ["Al", 0.0334, 0.2978, 0.1981], ["O", 0.7782, 0.9967, 0.8392], ["O", 0.7982, 0.8405, 0.0345], ["O", 0.3187, 0.7346, 0.3865], ["Al", 0.8208, 0.8566, 0.7682], ["Hf", 0.6748, 0.684, 0.972], ["O", 0.2739, 0.0795, 0.0986], ["Hf", 0.0147, 0.5842, 0.3152], ["O", 0.6472, 0.5235, 0.7523], ["N", 0.8264, 0.8008, 0.5998], ["O", 0.0332, 0.2142, 0.0505], ["O", 0.9507, 0.7977, 0.8507], ["O", 0.7263, 0.2219, 0.7832], ["O", 0.0214, 0.1786, 0.5658], ["O", 0.5032, 0.2869, 0.2281], ["Hf", 0.4631, 0.5473, 0.7794], ["O", 0.4558, 0.1223, 0.6662], ["O", 0.1115, 0.8883, 0.9947], ["O", 0.8135, 0.3447, 0.5733], ["Hf", 0.8468, 0.1754, 0.4991], ["Hf", 0.4098, 0.7183, 0.0147], ["Al", 0.2598, 0.931, 0.0555], ["N", 0.9561, 0.4428, 0.2025], ["N", 0.5001, 0.659, 0.6139], ["O", 0.0302, 0.4182, 0.6872], ["Hf", 0.3431, 0.618, 0.5067], ["O", 0.5385, 0.9429, 0.8442], ["O", 0.1788, 0.3961, 0.9335], ["Hf", 0.1358, 0.111, 0.7046]]}, "run_times": ["r²SCAN and HSE06 on the channel's crystal in our DFT code (8 atoms): 28 s on 16 vCPUs (AMD EPYC).", "melt, quench and vibrations of the glass with PET-MAD, 6 runs (107 atoms): 1,385 to 3,462 s each on 4 vCPUs (AMD EPYC, Intel Xeon).", "r²SCAN relaxation of the glass in our DFT code, 6 runs (107 atoms): 176 to 462 s each on 16 vCPUs (AMD EPYC, Intel Xeon).", "levels of the glass in our DFT code, once with HSE06 and twice with dielectric-dependent PBE0, 6 runs (107 atoms): 370 to 725 s each on 16 vCPUs (AMD EPYC, Intel Xeon).", "melt and quench of the insulator on the channel with PET-MAD, 10 runs (249 atoms): 1,075 to 2,695 s each on 16 vCPUs (AMD EPYC, Intel Xeon).", "r²SCAN relaxation of the stack in our DFT code, 10 runs (249 atoms): 349 to 928 s each on 16 vCPUs (AMD EPYC, Intel Xeon)."]}